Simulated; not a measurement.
{"material": "LaIr₅ on α-Ga₂O₃(0001)", "family": "contacts to zinc oxide and gallium oxide", "design": {"semiconductor": "alpha-Ga2O3", "face": "(0001)", "contact": "LaIr5"}, "name": "LaIr₅ on α-Ga₂O₃(0001)", "semiconductor": "alpha-Ga2O3", "semiconductor_face": "(0001)", "contact": "LaIr5", "contact_structure": "relaxed from COD 1523280", "contact_space_group": "P6/mmm", "spin": "none, so any magnetic order is left out", "terminating_element": null, "segregated_element": null, "method": "Periodic cells of alternating semiconductor and contact, each with two interfaces and its own orientation of the contact, which takes the strain. The learned potential PET-MAD chose each cell's endings and arrangement. Our DFT code then relaxed all but the semiconductor's middle in r²SCAN (PAW, 480 eV). A barrier joins r²SCAN's Fermi level to the bulk's HSE06 band edges through the electrostatic potential in that middle, with spin–orbit coupling in the valence edge. It and the interface energy are means of the cell's two interfaces. The interface energy is against the bulk semiconductor and the strained contact, whose strain energy is the learned potential's, at the chemical potentials given, which are in the middle of any range that is left free, and against the pure element for any added atoms. That with no reservoir has each cell at the potentials that favour it least, of those that the two crystals allow. A relaxation has settled once its forces are under 0.12 eV/Å and the next step promises under 0.03 eV, or once they are under 0.35 eV/Å and two steps have gained under 0.03 eV.", "check_against_measurements": {"summary": "This method failed its comparison with measurements on such contacts. Against published electron barriers of 28 contacts on ZnO and β-Ga₂O₃, it was 0.57 eV off (root mean square), and 0.28 eV too low on average. The difference between two contacts was 0.75 eV off, which is worse than the 0.25 eV of predicting none, as it makes barriers vary with the metal far more than measured ones do. Compounds and interface energies are unchecked. That comparison came before the search was made to favour stoichiometric faces, and a rerun of most of its cases was still worse than predicting none. The calculated gaps of ZnO and β-Ga₂O₃ are only 2.50 and 4.19 eV, against a measured 3.35 (as quoted in Allen's thesis, University of Canterbury, 2008) and 4.88 (as quoted by Mock et al., Physical Review B 96, 245205, 2017), so hole barriers are probably too low. So these values are this method's, and aren't known to be a real contact's.", "properties": {}}, "notes": ["every interface is clean and at 0 K; the search lets the outer 3 to 4 Å of each crystal mix, which for a reactive metal can take up most or all of the contact, as that may be only 11 Å thick", "the search is short and can miss the lowest arrangement, and the barriers have no image lowering or band bending", "the k-mesh is shifted to leave out the zone's centre, so states at a band's very edge aren't sampled; a negative barrier means that the Fermi level lies in the band, and its size is rough", "VASP supplied the band edges' small steps from the k-mesh to the true extrema, and the spin–orbit shift", "in choosing the cells, any more or less O than a stoichiometric face has was priced at whichever end of the semiconductor's range of chemical potentials favours it least"], "caution": "Some of these results are doubtful; see the notes after them.", "electron_barrier_eV": 1.12, "hole_barrier_eV": 3.5, "hse06_band_gap_eV": 4.62, "interface_energy_J_per_m2": -0.64, "interface_energy_with_no_reservoir_J_per_m2": -0.01, "values_are": "means over the cells", "cells_without_a_result": 0, "barrier_standard_error_eV": 0.27, "barrier_standard_error_is": "from the 0.27 eV by which such a contact's cells usually scatter", "chemical_potentials_against_the_elements_eV": {"Ga": -2.59, "O": -1.72, "La": -0.94, "Ir": -0.19}, "cells": [{"contact_face": "(10-10)", "contact_strains_percent": [0.3, -6.9], "area_angstrom2": 43.0, "formula": "Ga40Ir32La10O60", "electron_barrier_eV": 1.12, "hole_barrier_eV": 3.5, "interface_energy_J_per_m2": -0.64, "k_mesh": [6, 4, 1], "largest_force_eV_per_angstrom": 0.095, "relaxation_settled": true, "thickest_mixed_layer_angstrom": 0.0, "contact_atoms": 42, "contact_atoms_over_3.6_angstrom_from_the_semiconductors": 34, "structure_from_the_learned_potential": {"lattice_angstrom": [[4.984, 0.0, 0.0], [0.0, 8.633, 0.0], [-0.068, -1.912, 40.922]], "species": ["Ir", "Ir", "Ir", "Ir", "Ir", "Ir", "Ir", "Ir", "La", "Ir", "Ir", "La", "La", "Ga", "Ga", "O", "O", "O", "O", "O", "O", "Ga", "Ga", "Ga", "Ga", "O", "O", "O", "O", "O", "O", "Ga", "Ga", "Ga", "Ga", "O", "O", "O", "O", "O", "O", "Ga", "Ga", "Ga", "Ga", "O", "O", "O", "O", "O", "O", "Ga", "Ga", "Ga", "Ga", "O", "O", "O", "O", "O", "O", "Ga", "Ga", "Ga", "Ga", "O", "O", "O", "O", "O", "O", "Ga", "Ga", "Ga", "Ga", "O", "O", "O", "O", "O", "O", "Ga", "Ga", "Ga", "Ga", "O", "O", "O", "O", "O", "O", "Ga", "Ga", "Ga", "Ga", "O", "O", "O", "O", "O", "O", "Ga", "Ga", "Ga", "Ga", "O", "O", "O", "O", "O", "O", "Ga", "Ga", "La", "La", "Ir", "Ir", "La", "Ir", "Ir", "Ir", "Ir", "Ir", "Ir", "Ir", "Ir", "La", "La", "Ir", "Ir", "Ir", "Ir", "Ir", "Ir", "Ir", "Ir", "Ir", "Ir", "La", "La", "Ir", "Ir"], "cartesian_positions_angstrom": [[-0.003, 0.199, -15.348], [1.246, 6.616, -14.677], [3.716, 2.34, -14.484], [1.259, 2.449, -14.644], [3.699, 6.682, -14.613], [-0.045, 4.56, -14.134], [2.386, 0.251, -13.917], [2.456, 4.524, -13.42], [-0.042, -0.007, -12.317], [2.449, 6.919, -12.188], [0.06, 2.863, -12.121], [-0.01, 5.511, -11.012], [2.508, 1.812, -10.993], [2.465, 7.216, -9.753], [0.015, 2.831, -9.621], [1.644, 0.166, -9.096], [4.248, 7.116, -9.084], [4.006, 1.384, -8.995], [4.168, 4.409, -8.992], [1.531, 5.718, -8.993], [1.761, 2.825, -8.945], [-0.003, 8.611, -8.12], [2.49, 4.354, -8.049], [0.009, 5.768, -7.644], [2.487, 1.432, -7.615], [3.452, 8.624, -6.772], [0.762, 7.321, -6.771], [0.759, 1.318, -6.761], [3.275, 5.648, -6.754], [3.248, 2.994, -6.735], [0.963, 4.337, -6.73], [-0.001, 2.88, -5.898], [2.492, 7.196, -5.902], [4.984, 0.002, -5.304], [2.49, 4.312, -5.275], [1.738, 8.505, -4.505], [4.225, 1.567, -4.502], [1.508, 2.873, -4.494], [4.227, 4.188, -4.49], [1.737, 5.888, -4.499], [4.008, 7.194, -4.503], [2.492, 1.439, -3.657], [0.0, 5.755, -3.657], [0.0, 2.878, -3.064], [2.492, 7.194, -3.064], [0.757, 4.445, -2.24], [3.249, 2.75, -2.24], [0.979, 1.439, -2.24], [3.249, 0.128, -2.24], [0.757, 7.066, -2.24], [3.471, 5.755, -2.24], [2.492, 4.316, -1.417], [0.0, 0.0, -1.417], [2.492, 1.439, -0.823], [0.0, 5.755, -0.823], [4.228, 1.311, 0.0], [1.736, 3.006, 0.0], [4.005, 4.316, 0.0], [1.736, 5.627, 0.0], [4.228, 7.322, 0.0], [1.513, 8.633, 0.0], [0.0, 2.878, 0.823], [2.492, 7.194, 0.823], [2.492, 4.316, 1.417], [4.984, 8.633, 1.417], [3.249, 5.884, 2.24], [0.757, 4.188, 2.24], [3.471, 2.878, 2.24], [0.757, 1.567, 2.24], [3.249, 8.505, 2.24], [0.979, 7.194, 2.24], [0.0, 5.755, 3.064], [2.492, 1.439, 3.064], [0.0, 2.878, 3.657], [2.492, 7.194, 3.657], [1.732, 2.746, 4.499], [4.231, 4.445, 4.499], [1.514, 5.76, 4.498], [4.226, 7.065, 4.5], [1.738, 0.126, 4.5], [4.006, 1.441, 4.499], [2.492, 4.317, 5.294], [4.984, 8.633, 5.299], [-0.0, 5.76, 5.899], [2.494, 1.435, 5.899], [3.25, 3.005, 6.732], [0.985, 4.323, 6.737], [0.758, 1.305, 6.744], [0.755, 7.322, 6.75], [3.471, 8.632, 6.748], [3.253, 5.629, 6.749], [0.002, 2.882, 7.514], [2.492, 7.193, 7.545], [2.494, 4.314, 8.134], [4.986, 8.633, 8.14], [1.534, 2.858, 8.973], [4.229, 4.199, 8.978], [4.204, 1.548, 8.995], [1.736, 5.877, 9.009], [1.732, 8.506, 9.013], [4.029, 7.203, 9.015], [0.007, 5.761, 9.85], [2.486, 1.426, 9.881], [4.99, 2.841, 10.288], [2.496, 7.218, 10.36], [0.74, 4.367, 11.188], [0.964, 1.478, 11.236], [3.481, 5.813, 11.234], [3.312, 2.784, 11.232], [3.228, 0.082, 11.314], [0.855, 7.034, 11.352], [2.488, 4.363, 11.854], [0.021, 8.619, 11.989], [4.965, 5.394, 13.225], [2.509, 1.684, 13.254], [2.486, 4.33, 14.36], [-0.011, 0.267, 14.43], [2.452, 7.201, 14.575], [-0.002, 2.675, 15.671], [-0.098, 6.952, 16.171], [2.465, 2.645, 16.384], [3.762, 4.756, 16.884], [1.241, 0.503, 16.845], [3.769, 0.596, 16.921], [1.239, 4.872, 16.75], [2.589, 7.0, 17.628], [0.136, 6.996, 19.273], [-0.073, 2.697, 18.977], [2.502, 4.797, 19.158], [2.515, 0.519, 19.237], [2.73, 6.965, 20.743], [2.234, 2.641, 20.773], [3.752, 4.583, 21.486], [3.785, 0.711, 21.543], [1.257, 5.008, 21.604], [1.299, 0.293, 21.72], [-0.258, 6.966, 22.402], [0.256, 2.654, 22.402], [2.366, 6.924, 23.922], [2.606, 2.585, 24.172], [-0.058, 4.786, 23.923], [-0.046, 0.467, 24.009]]}, "structure_relaxed_in_r2scan": {"lattice_angstrom": [[4.984, 0.0, 0.0], [0.0, 8.633, 0.0], [-0.065, -2.079, 40.988]], "species": ["Ir", "Ir", "Ir", "Ir", "Ir", "Ir", "Ir", "Ir", "La", "Ir", "Ir", "La", "La", "Ga", "Ga", "O", "O", "O", "O", "O", "O", "Ga", "Ga", "Ga", "Ga", "O", "O", "O", "O", "O", "O", "Ga", "Ga", "Ga", "Ga", "O", "O", "O", "O", "O", "O", "Ga", "Ga", "Ga", "Ga", "O", "O", "O", "O", "O", "O", "Ga", "Ga", "Ga", "Ga", "O", "O", "O", "O", "O", "O", "Ga", "Ga", "Ga", "Ga", "O", "O", "O", "O", "O", "O", "Ga", "Ga", "Ga", "Ga", "O", "O", "O", "O", "O", "O", "Ga", "Ga", "Ga", "Ga", "O", "O", "O", "O", "O", "O", "Ga", "Ga", "Ga", "Ga", "O", "O", "O", "O", "O", "O", "Ga", "Ga", "Ga", "Ga", "O", "O", "O", "O", "O", "O", "Ga", "Ga", "La", "La", "Ir", "Ir", "La", "Ir", "Ir", "Ir", "Ir", "Ir", "Ir", "Ir", "Ir", "La", "La", "Ir", "Ir", "Ir", "Ir", "Ir", "Ir", "Ir", "Ir", "Ir", "Ir", "La", "La", "Ir", "Ir"], "cartesian_positions_angstrom": [[0.057, 0.306, -15.334], [1.256, 6.705, -14.713], [3.738, 2.445, -14.492], [1.261, 2.574, -14.691], [3.712, 6.782, -14.598], [-0.045, 4.664, -14.055], [2.362, 0.362, -13.95], [2.457, 4.584, -13.417], [-0.05, 0.012, -12.339], [2.431, 6.964, -12.201], [0.09, 2.889, -12.11], [-0.027, 5.545, -11.011], [2.521, 1.734, -11.035], [2.461, 7.21, -9.747], [0.026, 2.84, -9.619], [1.66, 0.154, -9.045], [4.236, 7.11, -9.039], [4.018, 1.389, -8.981], [4.185, 4.41, -8.956], [1.535, 5.721, -8.967], [1.77, 2.809, -8.931], [-0.004, 8.612, -8.108], [2.494, 4.344, -8.054], [0.008, 5.763, -7.65], [2.487, 1.43, -7.636], [3.452, 8.632, -6.744], [0.751, 7.314, -6.741], [0.765, 1.314, -6.736], [3.277, 5.638, -6.726], [3.243, 2.988, -6.714], [0.966, 4.335, -6.71], [-0.002, 2.878, -5.902], [2.491, 7.193, -5.905], [4.984, 0.003, -5.305], [2.491, 4.312, -5.284], [1.734, 8.501, -4.483], [4.231, 1.565, -4.478], [1.508, 2.878, -4.475], [4.224, 4.184, -4.471], [1.74, 5.886, -4.478], [4.006, 7.2, -4.482], [2.492, 1.439, -3.657], [0.0, 5.755, -3.657], [0.0, 2.878, -3.064], [2.492, 7.194, -3.064], [0.757, 4.445, -2.24], [3.249, 2.75, -2.24], [0.979, 1.439, -2.24], [3.249, 0.128, -2.24], [0.757, 7.066, -2.24], [3.471, 5.755, -2.24], [2.492, 4.316, -1.417], [0.0, 0.0, -1.417], [2.492, 1.439, -0.823], [0.0, 5.755, -0.823], [4.228, 1.311, 0.0], [1.736, 3.006, 0.0], [4.005, 4.316, 0.0], [1.736, 5.627, 0.0], [4.228, 7.322, 0.0], [1.513, 8.633, 0.0], [0.0, 2.878, 0.823], [2.492, 7.194, 0.823], [2.492, 4.316, 1.417], [4.984, 8.633, 1.417], [3.249, 5.884, 2.24], [0.757, 4.188, 2.24], [3.471, 2.878, 2.24], [0.757, 1.567, 2.24], [3.249, 8.505, 2.24], [0.979, 7.194, 2.24], [0.0, 5.755, 3.064], [2.492, 1.439, 3.064], [0.0, 2.878, 3.657], [2.492, 7.194, 3.657], [1.736, 2.749, 4.481], [4.226, 4.448, 4.479], [1.513, 5.757, 4.481], [4.229, 7.066, 4.482], [1.735, 0.13, 4.48], [4.006, 1.437, 4.481], [2.491, 4.318, 5.303], [4.986, 8.633, 5.306], [-0.002, 5.76, 5.902], [2.493, 1.439, 5.901], [3.251, 3.012, 6.716], [0.984, 4.323, 6.722], [0.754, 1.314, 6.719], [0.759, 7.324, 6.727], [3.471, 8.632, 6.725], [3.244, 5.635, 6.724], [0.001, 2.886, 7.525], [2.493, 7.197, 7.546], [2.496, 4.322, 8.144], [4.986, 8.64, 8.143], [1.525, 2.865, 8.95], [4.236, 4.215, 8.962], [4.202, 1.563, 8.959], [1.725, 5.886, 8.98], [1.739, 8.519, 8.976], [4.025, 7.203, 8.982], [0.004, 5.774, 9.879], [2.486, 1.437, 9.882], [4.985, 2.858, 10.294], [2.491, 7.222, 10.341], [0.738, 4.385, 11.184], [0.948, 1.474, 11.204], [3.467, 5.821, 11.217], [3.29, 2.783, 11.186], [3.226, 0.098, 11.255], [0.831, 7.058, 11.291], [2.496, 4.361, 11.857], [-0.001, 8.629, 11.98], [4.986, 5.483, 13.273], [2.487, 1.659, 13.244], [2.547, 4.313, 14.348], [-0.045, 0.268, 14.434], [2.46, 7.193, 14.598], [-0.03, 2.649, 15.659], [-0.089, 6.868, 16.168], [2.456, 2.561, 16.304], [3.754, 4.675, 16.92], [1.232, 0.443, 16.819], [3.758, 0.499, 16.964], [1.247, 4.774, 16.747], [2.56, 6.922, 17.619], [0.134, 6.913, 19.276], [-0.034, 2.59, 18.954], [2.531, 4.747, 19.186], [2.527, 0.424, 19.258], [2.744, 6.903, 20.777], [2.219, 2.575, 20.793], [3.771, 4.519, 21.462], [3.777, 0.637, 21.535], [1.269, 4.922, 21.673], [1.286, 0.243, 21.783], [-0.258, 6.892, 22.435], [0.261, 2.585, 22.445], [2.403, 6.86, 23.981], [2.59, 2.559, 24.243], [-0.041, 4.759, 23.96], [-0.05, 0.384, 24.038]]}}], "notes_on_the_results": {"notes": ["a negative interface energy may mean that the two crystals gain by reacting, or may come from where a free chemical potential was put in its range. The barrier is that of the arrangements found, and another search could give a different one", "the search could add or remove atoms at the chemical potentials given, as if from a reservoir, and the interface energy includes what that gained; had the two crystals been their only source, with pure elements left over, the same cells would give −0.01 J/m², or less if those elements reacted in turn"]}, "run_times": ["structure search with the learned potential PET-MAD, 2 runs (142 to 144 atoms): 531 to 724 s each on 16 vCPUs (AMD EPYC, Intel Xeon).", "r²SCAN relaxation in our DFT code (142 atoms): 611 s on 16 vCPUs (Intel Xeon).", "r²SCAN single point in our DFT code (142 atoms): 995 s on 16 vCPUs (Intel Xeon)."]}